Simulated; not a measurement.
{"formula": "C6H14Cl4N2Pd", "space_group": "P-1", "property": "relaxed structure and formation energy", "method": {"name": "r²SCAN+rVV10", "program": "dft", "known_error": "On molecular and organic crystals with hydrogen in our tests, none with a Hubbard U, it put 14 formation energies 0.1 eV per atom below their measured enthalpies, and made volumes 5% too small, on average. Its competing phases and elements may have used any of our builds. Put on one zero, their energies agreed within 0.13 meV per atom in nine of ten, but about one magnetic run in fifty ended in another state."}, "notes": ["The hull is built from a list of measured and predicted phases of these elements, in the same method. Most of those were relaxed by a learned potential and then loosely by DFT, which in a few left the potential's cell as it was.", "In our tests the cohesive energies of 22 transition metals missed by 0.4 eV per atom on average, and a compound carries its elements' errors in proportion.", "The formation energy leaves out zero-point energy, which matters with so much hydrogen, and in our tests those of compounds rich in N–H bonds lay 0.06 to 0.19 eV per atom below their measured enthalpies.", "The cohesive energy is relative to free atoms, and not to free molecules.", "An organic compound can lie far above the hull and still keep, since its bonds change only over high barriers.", "The groups are judged by their atoms' distances, and leave out bonds to metals.", "A label such as N1 counts that element's sites, in the structure's order.", "The formation energy is relative to N₂ molecules, H₂ molecules, fcc Pd (ferromagnetic in r²SCAN+rVV10, unlike the real metal; the moments lower that metal by about 10 meV per Pd atom), graphite and Cl₂ molecules.", "Our list of phases has no other structure of this formula, so none was compared."], "caution": "Some of these results are doubtful; see the notes after them.", "structure": {"cell": {"a": 6.576, "b": 6.831, "c": 13.34, "alpha": 77.58, "beta": 81.57, "gamma": 72.54}, "sites": [["N", "2i", 0.179, 0.4867, 0.176], ["N", "2i", 0.4093, 0.329, 0.3213], ["H", "2i", 0.0329, 0.6569, 0.725], ["H", "2i", 0.0801, 0.3848, 0.7233], ["H", "2i", 0.084, 0.5534, 0.1153], ["H", "2i", 0.1429, 0.2888, 0.4241], ["H", "2i", 0.1755, 0.5462, 0.3965], ["H", "2i", 0.2117, 0.7675, 0.2012], ["H", "2i", 0.2141, 0.1917, 0.1414], ["H", "2i", 0.3618, 0.5607, 0.7828], ["H", "2i", 0.3477, 0.0542, 0.306], ["H", "2i", 0.3937, 0.6588, 0.1016], ["H", "2i", 0.4324, 0.2983, 0.0939], ["H", "2i", 0.4061, 0.9088, 0.7588], ["H", "2i", 0.5023, 0.3945, 0.6929], ["H", "2i", 0.5063, 0.2649, 0.3821], ["Pd", "1a", 0, 0, 0], ["Pd", "1b", 0, 0, 0.5], ["C", "2i", 0.0406, 0.4664, 0.2752], ["C", "2i", 0.1831, 0.411, 0.3636], ["C", "2i", 0.317, 0.2754, 0.1595], ["C", "2i", 0.3174, 0.6241, 0.1788], ["C", "2i", 0.4254, 0.1669, 0.2584], ["C", "2i", 0.4833, 0.5064, 0.256], ["Cl", "2i", 0.0604, 0.0324, 0.6611], ["Cl", "2i", 0.1581, 0.6918, 0.9389], ["Cl", "2i", 0.2567, 0.1502, 0.9041], ["Cl", "2i", 0.3387, 0.7698, 0.4851]], "relaxed_in": "r²SCAN+rVV10", "before_relaxation": {"source": "a measured one from the Crystallography Open Database", "space_group": "P-1", "cell": {"a": 6.726, "b": 6.915, "c": 13.494, "alpha": 78.38, "beta": 83.09, "gamma": 71.79}, "sites": [["N", "2i", 0.191, 0.4899, 0.177], ["N", "2i", 0.4241, 0.3217, 0.3185], ["H", "2i", 0.015, 0.643, 0.726], ["H", "2i", 0.03, 0.404, 0.72], ["H", "2i", 0.111, 0.546, 0.128], ["H", "2i", 0.162, 0.295, 0.407], ["H", "2i", 0.209, 0.514, 0.398], ["H", "2i", 0.236, 0.747, 0.205], ["H", "2i", 0.239, 0.215, 0.137], ["H", "2i", 0.361, 0.57, 0.778], ["H", "2i", 0.377, 0.067, 0.289], ["H", "2i", 0.398, 0.641, 0.12], ["H", "2i", 0.417, 0.3, 0.097], ["H", "2i", 0.422, 0.898, 0.764], ["H", "2i", 0.495, 0.415, 0.696], ["H", "2i", 0.5, 0.264, 0.365], ["Pd", "1a", 0, 0, 0], ["Pd", "1b", 0, 0, 0.5], ["C", "2i", 0.0599, 0.4709, 0.2737], ["C", "2i", 0.2039, 0.4042, 0.3613], ["C", "2i", 0.322, 0.2805, 0.158], ["C", "2i", 0.3286, 0.62, 0.1823], ["C", "2i", 0.4352, 0.1669, 0.2533], ["C", "2i", 0.4945, 0.4971, 0.2583], ["Cl", "2i", 0.0593, 0.0187, 0.6613], ["Cl", "2i", 0.1579, 0.6945, 0.9407], ["Cl", "2i", 0.2412, 0.1492, 0.9066], ["Cl", "2i", 0.336, 0.7832, 0.4823]]}}, "values": {"formation_energy_eV_per_atom": -0.337, "energy_above_hull_meV_per_atom": 132, "cohesive_energy_eV_per_atom": 3.98, "band_gap_eV": 1.83, "gap_is_direct": true, "least_direct_gap_eV": 1.83, "density_g_per_cm3": 2.16, "volume_Å3_per_atom": 10.3, "magnetic_order": "none", "covalent_groups_of_non_metals_per_formula_unit": {"C6H14N2": 1}, "dimensions_of_bonding": 0, "is_polar": false, "nearest_neighbours_Å": {"N–H": 1.04, "H–C": 1.09, "H–Cl": 2.11, "Pd–Cl": 2.31}, "neighbours": {"N1 and N2": "1 H at 1.04 Å and 3 C at 1.50 Å", "H1, H2, H4, H5, H6, H7, H8, H9, H10, H11, H12 and H13": "1 C at 1.09 Å", "H3": "1 N at 1.04 Å, facing 1 Cl at 2.38 Å (N–H···Cl 133°)", "H14": "1 N at 1.04 Å, facing 1 Cl at 2.11 Å (N–H···Cl 162°)", "Pd1 and Pd2": "4 Cl at 2.31 to 2.32 Å [PdCl₄ square]", "C1, C2, C3, C4, C5 and C6": "2 H at 1.09 Å (109 to 111° apart), 1 N at 1.50 Å and 1 C at 1.53 Å (N–C–C 108°)", "Cl1, Cl2 and Cl3": "1 Pd at 2.31 to 2.32 Å", "Cl4": "1 H at 2.11 Å (bonded to another atom) and 1 Pd at 2.32 Å"}, "lowest_mixture_of_other_formulas": [{"formula": "(NH4)2PdCl4", "space_group": "P422", "share_of_atoms": 0.556, "formation_energy_eV_per_atom": -0.715, "structure_is_from": "our own calculations"}, {"formula": "CH4", "space_group": "I-43m", "share_of_atoms": 0.278, "formation_energy_eV_per_atom": -0.258, "structure_is_from": "the Materials Project"}, {"formula": "C", "share_of_atoms": 0.167}], "energy_above_that_mixture_meV_per_atom": 132}, "measured": ["Measured at 293 K: a = 6.726 Å, b = 6.915 Å, c = 13.494 Å, α = 78.38°, β = 83.09° and γ = 71.79° (European Journal of Solid State and Inorganic Chemistry 31, 401, 1994; COD 4030646). The relaxed volume is 4.6% smaller. In the measured cell, the relaxed fractional coordinates put every atom but H within 0.15 Å of its measured place, and every H within 0.33 Å. A measured place of H is often rough, above all where it was found with X-rays, which hardly see H and put it too near the atom that it is bonded to.", "Measured: volume 10.79 Å³/atom (293 K, diffraction)."], "notes_on_the_results": {"notes": ["DFT reaches this structure both by itself and after a learned potential has taken the relaxation's first steps. No distortion of lower symmetry was looked for, except any that an order of spins or orbitals brings, so the crystal may be unstable against one.", "The strongest bonds, judged by their lengths, form separate C₆H₁₄N₂ and PdCl₄ groups, and the shortest contact between those is H–Cl at 2.11 Å. Between atoms other than H it is N–Cl at 3.12 Å.", "The relaxed crystal is itself among the listed phases, and the Materials Project or the COD lists a sample in its space group.", "No moments survive from a start with parallel spins.", "The band gap is direct, at the zone-boundary point k = (0.5, 0.5, 0.5). The valence bands are as high at the zone-boundary point k = (0.5, 0, 0), to within 0.01 eV. The conduction bands are as low at a point near k = (0.28, 0.27, 0.5), to within 0.01 eV. Here k is in the reciprocal axes of the conventional cell.", "In our tests on crystals of molecules, so narrow a gap in r²SCAN+rVV10 was typically 25 to 40% narrower than HSE06's."]}, "run_times": {"relaxation_and_ground_state": ["The learned potential PET-MAD, first guess at the structure, which DFT may not use (54 atoms): 29 s on 4 vCPUs (AMD EPYC).", "r²SCAN+rVV10 single point, 2 runs (54 atoms, 18 k-points, spin-polarised): 11 to 13 s each on 16 vCPUs (AMD EPYC).", "r²SCAN+rVV10 relaxation, 4 runs (54 atoms): from 10 s (24 k-points, 2 steps) to 28 s (18 k-points, 10 steps) on 16 vCPUs (AMD EPYC), summing to 68 s.", "r²SCAN+rVV10 single point with band energies, 2 runs (54 atoms, 24 k-points): 19 s (bands at 60 k-points) and 24 s (bands at 79 k-points) on 16 vCPUs (AMD EPYC).", "Together these used 38 vCPU-minutes."]}}